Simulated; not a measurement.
{"formula": "AgGaTe2", "space_group": "I-42d", "property": "relaxed structure and ground state", "method": {"name": "r²SCANh", "program": "dft", "in_general": "The crystal is relaxed with density functional theory in a plane-wave PAW code, using r²SCANh, a hybrid of r²SCAN with a tenth of exact exchange, with spin. DFT starts from a learned potential's guess (PET-MAD or PET-OMat) where that lies near the starting structure, and from the starting structure too where the guess goes far. A few collinear magnetic orders are tried wherever a moment survives, and the relaxation keeps the starting symmetry unless such an order lowers it. All this is at 0 K, for perfectly ordered crystals, without zero-point energy, spin–orbit coupling, a Hubbard U or long-range dispersion forces. Here r²SCAN relaxes each crystal first and searches its magnetic orders. r²SCANh then relaxes it again on a coarser k-mesh, and its energy is corrected to the usual mesh by the change that r²SCAN shows between the two. That leaves an error of about 2 meV per atom in an insulator, and up to 20 in a metal. Where both functionals give a crystal no moments and a gap of over 0.15 eV, and r²SCAN shows that the coarser mesh displaces its structure, that is corrected in the same way.", "caveats": ["Spin–orbit coupling, which is left out, may narrow this gap. In our tests on 257 tellurides, pooled over methods from PBE and r²SCAN to hybrids and G₀W₀, it took 0.2 eV off the gap in the median, and up to 0.6."]}, "values": {"volume_Å3_per_atom": 30.56, "density_g_per_cm3": 5.88, "formation_energy_eV_per_atom": -0.386, "band_gap_eV": 1.29, "least_direct_gap_eV": 1.29, "magnetic_order": "none"}, "structure": {"cell": {"a": 6.361, "c": 12.084}, "sites": [["Ag", "4a", 0, 0, 0], ["Ga", "4b", 0, 0, 0.5], ["Te", "8d", 0.2709, 0.25, 0.125]], "relaxed_in": "r²SCANh", "starting_structure": "a measured one from the Crystallography Open Database", "before_relaxation": {"space_group": "I-42d", "cell": {"a": 6.288, "c": 11.94}, "sites": [["Ag", "4a", 0, 0, 0], ["Ga", "4b", 0, 0, 0.5], ["Te", "8d", 0.26, 0.25, 0.125]]}}, "measured": ["Measured at an unlisted temperature: a = 6.288 Å and c = 11.940 Å (Hahn et al., Zeitschrift für anorganische und allgemeine Chemie, 1953; COD 1509354). The relaxed volume is 3.6% larger. In the measured cell, the relaxed fractional coordinates put every atom within 0.07 Å of its measured place."], "notes_on_the_results": {"notes": ["Relaxed AgGaTe₂: space group I-42d, 8 atoms in the primitive cell, 30.56 Å³ per atom, 5.88 g/cm³", "Neighbours: Ag has 4 Te at 2.79 Å [AgTe₄ tetrahedron, angles 107 to 114°]. Ga has 4 Te at 2.63 Å [GaTe₄ tetrahedron]. Te has 2 Ga at 2.63 Å and 2 Ag at 2.79 Å.", "Formation energy: −0.386 eV per atom, from fcc Ag (space group Fm-3m), α-Ga (space group Cmce) and trigonal Te (space group P3_121).", "Magnetism: no moments. No lower state with moments came from a search in r²SCAN, or from a start with high spins in r²SCANh.", "r²SCAN had relaxed the crystal to 30.70 Å³ per atom.", "Band gap (r²SCANh): 1.29 eV, direct, at Γ. Spin–orbit coupling, which is left out, may narrow this gap. In our tests on 257 tellurides, pooled over methods from PBE and r²SCAN to hybrids and G₀W₀, it took 0.2 eV off the gap in the median, and up to 0.6. On this structure r²SCAN's gap is 0.78 eV, and direct."]}, "run_times": {"this_calculation": ["r²SCAN single point, 5 runs (8 atoms): from 4 s (32 k-points) to 37 s (36 k-points, spin-polarised) on 4 vCPUs, summing to 88 s.", "r²SCAN relaxation (8 atoms, 75 k-points, 4 steps): 29 s on 4 vCPUs (Intel Xeon 6975P-C).", "r²SCANh single point, 5 runs (8 atoms): from 24 s (32 k-points) to 55 s (32 k-points, spin-polarised) on 16 vCPUs (AMD EPYC), summing to 3.0 min.", "PBEsol+U single point (8 atoms, 16 k-points, spin-polarised): 6 s on 4 vCPUs (Intel Xeon 6975P-C).", "r²SCANh relaxation (8 atoms, 32 k-points, 4 steps): 1.7 min on 16 vCPUs (AMD EPYC).", "r²SCAN single point with band energies, 2 runs (8 atoms, 5×5×5 k-mesh): 8 s (bands at 3 k-points) and 21 s (bands at 61 k-points) on 4 vCPUs (AMD EPYC).", "r²SCANh single point with band energies (8 atoms, 75 k-points, bands at 1 k-point): 41 s on 16 vCPUs (AMD EPYC).", "Together these used 96 vCPU-minutes."]}}